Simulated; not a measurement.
{"series": "Loss of Cl from SiClₙH₄₋ₙ as a radical, in the gas", "what_changes": "the number of Cl ligands, n", "about": "These values are gathered from the members' own records, and the series may have further members that aren't given here. A pair of members is compared in the methods that have both. The methods disagree on it if two put it in opposite orders, each by more than any stated margin, and it's otherwise too close to tell if one is within that margin. Signs are counted likewise. A percentage is null where the mean size is within the margin. Agreement between methods doesn't show that they're right.", "quantities": [{"quantity": "the reaction's enthalpy at 298 K, in kJ/mol", "methods_and_checks": ["Single points, in Gaussian bases, on PBE0-D3(BJ) structures, with shared vibrational and spin–orbit terms. CCSD(T) is in a triple-zeta basis, with MP2's correction to quadruple zeta. A member may never have been made. The check that follows covers only the members that are marked as within it. On 36 measured main-group bond enthalpies (nearly all to H, halogens or alkyls, and none of them to Ga or In), ωB97M-V is off by a mean of 10 kJ/mol (3.1%), and passes the marks that were set beforehand."], "members": [{"member": "SiH3Cl", "note": "It's within the check.", "ωB97M-V": 460.5, "PBE0-D3(BJ)": 444.8, "r²SCAN-D4": 442.6, "ωB97M(2)": 455.4, "CCSD(T)": 447.8}, {"member": "SiH2Cl2", "note": "It's within the check.", "ωB97M-V": 467.4, "PBE0-D3(BJ)": 451.0, "r²SCAN-D4": 450.1, "ωB97M(2)": 463.3, "CCSD(T)": 456.4}, {"member": "SiHCl3", "note": "It's within the check.", "ωB97M-V": 467.1, "PBE0-D3(BJ)": 449.8, "r²SCAN-D4": 448.8, "ωB97M(2)": 463.4, "CCSD(T)": 457.2}, {"member": "SiCl4", "note": "It's within the check.", "ωB97M-V": 462.3, "PBE0-D3(BJ)": 443.7, "r²SCAN-D4": 441.7, "ωB97M(2)": 458.3, "CCSD(T)": 452.2}], "agreement": {"margin": 4.0, "all methods": {"on_each_member's_sign": {"agree": 4, "disagree": 0}, "on_each_pair's_order": {"agree": 4, "disagree": 0, "too_close_to_tell": 2}}, "PBE0-D3(BJ) against ωB97M-V": {"on_each_member's_sign": {"agree": 4, "disagree": 0}, "on_each_pair's_order": {"agree": 4, "disagree": 0, "too_close_to_tell": 2}, "mean_difference": -17.0, "mean_absolute_difference_as_percent_of_the_mean_size": 3.7, "mean_absolute_difference_in_changes_between_members_as_percent_of_their_mean_size": 37.6}, "r²SCAN-D4 against ωB97M-V": {"on_each_member's_sign": {"agree": 4, "disagree": 0}, "on_each_pair's_order": {"agree": 4, "disagree": 0, "too_close_to_tell": 2}, "mean_difference": -18.5, "mean_absolute_difference_as_percent_of_the_mean_size": 4.0, "mean_absolute_difference_in_changes_between_members_as_percent_of_their_mean_size": 40.4}, "ωB97M(2) against ωB97M-V": {"on_each_member's_sign": {"agree": 4, "disagree": 0}, "on_each_pair's_order": {"agree": 4, "disagree": 0, "too_close_to_tell": 2}, "mean_difference": -4.23, "mean_absolute_difference_as_percent_of_the_mean_size": 0.9, "mean_absolute_difference_in_changes_between_members_as_percent_of_their_mean_size": 16.9}, "CCSD(T) against ωB97M-V": {"on_each_member's_sign": {"agree": 4, "disagree": 0}, "on_each_pair's_order": {"agree": 4, "disagree": 0, "too_close_to_tell": 2}, "mean_difference": -10.9, "mean_absolute_difference_as_percent_of_the_mean_size": 2.4, "mean_absolute_difference_in_changes_between_members_as_percent_of_their_mean_size": 36.5}}}, {"quantity": "the length of the bond that breaks, in Å", "methods_and_checks": ["Relaxed in PBE0-D3(BJ), in the DFT code. On 33 measured gas-phase bond lengths, PBE0-D3(BJ) is off by a mean of 0.009 Å (0.5%), and passes the marks that were set beforehand."], "members": [{"member": "SiH3Cl", "PBE0-D3(BJ)": 2.055}, {"member": "SiH2Cl2", "PBE0-D3(BJ)": 2.041}, {"member": "SiHCl3", "PBE0-D3(BJ)": 2.03}, {"member": "SiCl4", "PBE0-D3(BJ)": 2.022}]}]}